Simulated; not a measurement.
{"formula": "Ba6ZnIn5", "space_group": "Cmmm", "property": "relaxed structure and formation energy", "method": {"name": "r²SCAN", "program": "dft", "known_error": "On alloys and other crystals with few anions or none in our tests, it missed measured formation enthalpies by 0.05 eV per atom and volumes by 1.5% on average. Its competing phases and elements may have used any of our builds. Put on one zero, their energies agreed within 0.13 meV per atom in nine of ten, but about one magnetic run in fifty ended in another state."}, "notes": ["A learned potential took the relaxation's first steps, and DFT finished it. No distortion of lower symmetry was looked for, except any that an order of spins or orbitals brings, so the crystal may be unstable against one.", "The hull is built from a list of measured and predicted phases of these elements, in the same method. Most of those were relaxed by a learned potential and then loosely by DFT, which in a few left the potential's cell as it was.", "The states at the Fermi level are averaged over about 0.1 eV.", "A label such as Ba1 counts that element's sites, in the structure's order.", "The formation energy is relative to bcc Ba, hcp Zn and tetragonal In.", "Our list of phases has no other structure of this formula, so none was compared."], "values": {"formation_energy_eV_per_atom": -0.46, "energy_above_hull_meV_per_atom": 59, "cohesive_energy_eV_per_atom": 2.6, "band_gap_eV": 0.0, "states_at_fermi_level_per_eV_per_atom": 0.79, "unenhanced_sommerfeld_coefficient_mJ_per_K2_per_mol_of_atoms": 1.86, "density_g_per_cm3": 5.32, "volume_Å3_per_atom": 38.1, "magnetic_order": "none", "dimensions_of_bonding": 3, "is_polar": false, "nearest_neighbours_Å": {"Ba–Zn": 3.62, "Ba–In": 3.63}, "neighbours": {"Ba1": "2 Zn at 3.64 Å, 6 In (2 at 3.70, 2 at 3.72 and 2 at 3.73 Å) and 6 Ba (1 at 4.16, 4 at 4.19 and 1 at 4.35 Å)", "Ba2": "1 Zn at 3.62 Å, 7 In at 3.63 to 3.71 Å and 6 Ba at 4.19 to 4.31 Å", "Zn": "8 Ba (4 at 3.62 and 4 at 3.64 Å) [cube]", "In1": "8 Ba (4 at 3.64 and 4 at 3.70 Å)", "In2": "8 Ba (2 at 3.63, 4 at 3.67 and 2 at 3.73 Å)", "In3": "8 Ba (4 at 3.68, 2 at 3.71 and 2 at 3.72 Å)"}, "lowest_mixture_of_other_formulas": [{"formula": "BaIn", "space_group": "Cmcm", "share_of_atoms": 0.747, "formation_energy_eV_per_atom": -0.579, "structure_is_from": "the Materials Project"}, {"formula": "Ba28In11", "space_group": "Imm2", "share_of_atoms": 0.153, "formation_energy_eV_per_atom": -0.395, "structure_is_by_analogy": true}, {"formula": "BaZn5", "space_group": "Cmcm", "share_of_atoms": 0.1, "formation_energy_eV_per_atom": -0.26, "structure_is_from": "the Materials Project"}], "energy_above_that_mixture_meV_per_atom": 59}, "structure": {"cell": {"a": 5.979, "b": 17.969, "c": 8.511}, "sites": [["Ba", "4k", 0, 0, 0.2444], ["Ba", "8n", 0, 0.3364, 0.2487], ["Zn", "2b", 0.5, 0, 0], ["In", "2c", 0.5, 0, 0.5], ["In", "4i", 0, 0.1723, 0], ["In", "4j", 0, 0.1676, 0.5]], "relaxed_in": "r²SCAN", "before_relaxation": {"source": "a calculated one from the Alexandria database", "space_group": "Cmmm", "cell": {"a": 5.983, "b": 18.001, "c": 8.591}, "sites": [["Ba", "4k", 0, 0, 0.2441], ["Ba", "8n", 0, 0.3364, 0.2487], ["Zn", "2b", 0.5, 0, 0], ["In", "2c", 0.5, 0, 0.5], ["In", "4i", 0, 0.1725, 0], ["In", "4j", 0, 0.167, 0.5]]}}, "notes_on_the_results": {"notes": ["The relaxed crystal is itself among the listed phases, one from Alexandria.", "No lower state came from starting with parallel or opposed spins."]}, "run_times": {"relaxation_and_ground_state": ["The learned potential PET-MAD, first guess at the structure, which DFT may not use (12 atoms): 13 s on 4 vCPUs (AMD EPYC).", "r²SCAN single point, 9 runs (12 atoms): from 15 s (72 k-points, light settings) to 1.7 min (72 k-points, spin-polarised, light settings) on 4 vCPUs (AMD EPYC), summing to 7.4 min.", "r²SCAN relaxation, 2 runs (12 atoms, 4 steps): 15 s (120 k-points) and 17 s (192 k-points) on 16 vCPUs (AMD EPYC).", "r²SCAN single point with band energies (12 atoms, 120 k-points, bands at 115 k-points): 21 s on 16 vCPUs (AMD EPYC).", "Together these used 45 vCPU-minutes."]}}